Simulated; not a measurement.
{"formula": "AgAlSeS", "space_group": "I2_12_12_1", "property": "large polarons", "method": {"name": "r²SCAN, by Fröhlich's model and Feynman's solution of it, from the band masses, the Born charges and the vibrations at Γ", "program": "dft", "known_error": "In our tests on six simple semiconductors and halides, the electrons' coupling lay within 20% of the value that follows from measurements in five (listed by Devreese, arXiv:cond-mat/0004497) and was half of it in CuCl (whose measured phonon we took from memory), and holes, edges of d or f bands and compounds of Pb, Bi or Po weren't tested."}, "notes": ["Spin–orbit coupling is left out. Where an edge is made of the levels of Se, other than s levels, it can change that carrier's mass severalfold, and the other values change with the mass.", "Masses are in electron masses, at the polar phonons' energy from each band edge, and α is the Fröhlich coupling. The model leaves out short-range forces, which can trap a carrier whatever its α.", "Here k is in the reciprocal vectors of the cell that is given.", "The remaining notes are on the crystal's structure and ground state.", "r²SCAN puts Cu's and Ag's filled d levels too high, so such a compound's gap is typically 0.6 to 1.1 eV too narrow, and can close."], "values": {"electron_frohlich_coupling": 0.511, "electron_polaron_binding_meV": 18, "electron_polaron_mass_m_e": 0.23, "hole_frohlich_coupling": 1.17, "hole_polaron_binding_meV": 42, "hole_polaron_mass_m_e": 1.4, "mean_longitudinal_polar_phonon_meV": 35}, "structure": {"cell": {"a": 5.763, "b": 5.96, "c": 10.63}, "sites": [["Ag", "4c", 0, 0.25, 0.1068], ["Al", "4c", 0, 0.25, 0.6213], ["Se", "4a", 0.2801, 0, 0.25], ["S", "4b", 0.25, 0.5515, 0]], "relaxed_in": "r²SCAN", "starting_structure": "a calculated one from the Open Quantum Materials Database"}, "ground_state": {"method": "r²SCAN", "program": "dft", "energy_above_hull_meV_per_atom": 4, "magnetic_order": "none"}, "notes_on_the_results": {"notes": ["ε∞ is 5.69 and ε₀ is 8.16, and 1/ε∞ − 1/ε₀, as a mean over directions, is 0.0532. The longitudinal polar modes that screen most lie between 13 and 57 meV. One mean stands for them only roughly.", "Electrons, at Γ: the conductivity mass is 0.21, and α uses ⟨√m⟩² = 0.21. Summed over the polar modes, α is 0.51, and with a mean phonon of 35 meV the length √(ħ/2mω) is 22.7 Å. The polaron is bound by 18.0 meV, and its mass is 0.23.", "Holes, at a point near k = (0, 0.62, 0): the conductivity mass is 1.1, and α uses ⟨√m⟩² = 1.1. Summed over the polar modes, α is 1.17, and with a mean phonon of 35 meV the length √(ħ/2mω) is 9.9 Å. The polaron is bound by 41.7 meV, and its mass is 1.4. Another valley at Γ, 0.08 eV further from the gap, is left out."]}, "run_times": {"this_property": ["r²SCAN DFPT Γ-point phonons, permittivity and Born charges with their ground state (8 atoms, 75 k-points, further k-points of its own for the field's response): 35 s on 16 vCPUs (AMD EPYC).", "r²SCAN single point with band energies, 5 runs (8 atoms, 72 k-points): from 13 s (bands at 31 k-points) to 22 s (bands at 98 k-points) on 4 vCPUs (AMD EPYC), summing to 79 s.", "Together these used 15 vCPU-minutes."]}}